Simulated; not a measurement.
{"material": "Mo₂N on β-Ga₂O₃(100)", "family": "contacts to zinc oxide and gallium oxide", "design": {"semiconductor": "beta-Ga2O3", "face": "(100)", "contact": "Mo2N"}, "name": "Mo₂N on β-Ga₂O₃(100)", "semiconductor": "beta-Ga2O3", "semiconductor_face": "(100)", "contact": "Mo2N", "contact_structure": "relaxed from COD 1541975", "contact_space_group": "I4_1/amd", "spin": "none, so any magnetic order is left out", "terminating_element": null, "segregated_element": null, "method": "Periodic cells of alternating semiconductor and contact, each with two interfaces and its own orientation of the contact, which takes the strain. The learned potential PET-MAD chose each cell's endings and arrangement. The DFT code then relaxed all but the semiconductor's middle in r²SCAN (PAW, 480 eV). A barrier joins r²SCAN's Fermi level to the bulk's HSE06 band edges through the electrostatic potential in that middle. It and the interface energy are means of the cell's two interfaces. The interface energy is against the bulk semiconductor and the strained contact, whose strain energy is the learned potential's, at the chemical potentials given, which are in the middle of any range that is left free, and against the pure element for any added atoms. That with no reservoir has each cell at the potentials that favour it least, of those that the two crystals allow. A relaxation has settled once its forces are under 0.12 eV/Å and the next step promises under 0.03 eV, or once they are under 0.35 eV/Å and two steps have gained under 0.03 eV.", "check_against_measurements": {"summary": "This method failed its comparison with measurements on such contacts. Against published electron barriers of 28 contacts on ZnO and β-Ga₂O₃, it was 0.57 eV off (root mean square), and 0.28 eV too low on average. The difference between two contacts was 0.75 eV off, which is worse than the 0.25 eV of predicting none, as it makes barriers vary with the metal far more than measured ones do. Compounds and interface energies are unchecked. That comparison came before the search was made to favour stoichiometric faces, and a rerun of most of its cases was still worse than predicting none. The calculated gaps of ZnO and β-Ga₂O₃ are only 2.50 and 4.19 eV, against a measured 3.35 (as quoted in Allen's thesis, University of Canterbury, 2008) and 4.88 (as quoted by Mock et al., Physical Review B 96, 245205, 2017), so hole barriers are probably too low. So these values are this method's, and aren't known to be a real contact's.", "properties": {}}, "notes": ["with one cell, the barrier is that of the arrangement found, and another search could give a different one", "every interface is clean and at 0 K; the search lets the outer 3 to 4 Å of each crystal mix, which for a reactive metal can take up most or all of the contact, as that may be only 11 Å thick", "the search is short and can miss the lowest arrangement, and the barriers have no image lowering or band bending", "the k-mesh is shifted to leave out the zone's centre, so states at a band's very edge aren't sampled; a negative barrier means that the Fermi level lies in the band, and its size is rough", "in choosing the cells, any more or less O than a stoichiometric face has was priced at whichever end of the semiconductor's range of chemical potentials favours it least"], "caution": "Some of these results are doubtful; see the notes after them.", "electron_barrier_eV": 0.02, "hole_barrier_eV": 4.16, "hse06_band_gap_eV": 4.19, "interface_energy_J_per_m2": 0.29, "interface_energy_with_no_reservoir_J_per_m2": 0.96, "values_are": "means over the cells", "cells_without_a_result": 0, "barrier_standard_error_eV": 0.27, "barrier_standard_error_is": "from the 0.27 eV by which such a contact's cells usually scatter", "chemical_potentials_against_the_elements_eV": {"Ga": -2.61, "O": -1.74, "Mo": -0.24, "N": -0.48}, "cells": [{"contact_face": "(001)", "contact_strains_percent": [1.0, -3.5], "area_angstrom2": 35.3, "formula": "Ga32Mo31N18O49", "electron_barrier_eV": 0.02, "hole_barrier_eV": 4.16, "interface_energy_J_per_m2": 0.29, "k_mesh": [6, 4, 1], "largest_force_eV_per_angstrom": 0.106, "relaxation_settled": true, "thickest_mixed_layer_angstrom": 0.0, "contact_atoms": 49, "contact_atoms_over_3.6_angstrom_from_the_semiconductors": 33, "structure_from_the_learned_potential": {"lattice_angstrom": [[0.0, 5.808, 0.0], [-6.077, 0.0, 0.0], [-0.052, 0.046, 40.742]], "species": ["N", "N", "Mo", "Mo", "Mo", "Mo", "Mo", "Mo", "Mo", "Mo", "N", "N", "N", "O", "O", "O", "O", "Ga", "Ga", "Ga", "Ga", "O", "O", "O", "O", "Ga", "Ga", "Ga", "Ga", "O", "O", "O", "O", "O", "O", "O", "O", "Ga", "Ga", "Ga", "Ga", "O", "O", "O", "O", "Ga", "Ga", "Ga", "Ga", "O", "O", "O", "O", "O", "O", "O", "O", "Ga", "Ga", "Ga", "Ga", "O", "O", "O", "O", "Ga", "Ga", "Ga", "Ga", "O", "O", "O", "O", "O", "O", "O", "O", "Ga", "Ga", "Ga", "Ga", "O", "O", "O", "O", "Ga", "Ga", "Ga", "O", "Ga", "O", "O", "O", "O", "N", "N", "N", "Mo", "Mo", "Mo", "Mo", "Mo", "Mo", "Mo", "N", "N", "N", "N", "Mo", "Mo", "Mo", "Mo", "Mo", "Mo", "Mo", "Mo", "N", "N", "N", "N", "Mo", "Mo", "Mo", "Mo", "Mo", "Mo", "Mo", "Mo", "N", "N"], "cartesian_positions_angstrom": [[-1.492, 4.317, -15.397], [-4.521, 1.402, -15.344], [0.009, -0.009, -15.129], [-6.043, 2.893, -15.11], [-3.006, 2.858, -15.098], [-2.874, 0.01, -15.067], [-1.433, 4.305, -13.24], [-4.661, 4.277, -13.233], [-1.413, 1.545, -13.221], [-4.691, 1.579, -13.2], [-3.083, 0.035, -13.077], [-6.066, 0.009, -13.032], [-3.035, 2.917, -12.989], [-1.534, 4.244, -11.012], [-4.54, 1.607, -11.001], [-1.54, 1.615, -10.99], [-4.539, 4.235, -10.973], [-6.076, 2.925, -10.926], [-3.038, 2.922, -10.801], [-1.52, 0.02, -10.021], [-4.55, 0.022, -10.013], [0.0, 0.051, -9.023], [-3.032, 0.05, -9.011], [-0.003, 2.905, -8.983], [-3.038, 2.902, -8.921], [-4.577, 2.923, -7.874], [-1.501, 2.921, -7.871], [-0.0, 5.75, -7.037], [-3.037, 5.744, -7.035], [-1.514, 4.539, -7.034], [-4.561, 4.541, -7.038], [-4.562, 1.34, -6.919], [-1.513, 1.339, -6.916], [-3.038, 0.15, -5.081], [0.001, 0.15, -5.078], [-3.038, 2.77, -4.931], [0.0, 2.77, -4.931], [-1.519, 1.561, -4.864], [-4.557, 1.561, -4.864], [-3.038, 4.38, -4.054], [0.0, 4.38, -4.054], [-1.519, 4.423, -3.02], [-4.557, 4.423, -3.02], [-1.519, 1.426, -2.931], [-4.557, 1.426, -2.931], [0.0, 1.469, -1.897], [-3.038, 1.469, -1.897], [-1.519, 4.288, -1.087], [-4.557, 4.288, -1.087], [0.0, 3.079, -1.02], [-3.038, 3.079, -1.02], [0.0, 5.69, -0.913], [-3.038, 5.69, -0.913], [-1.519, 4.504, 0.913], [-4.557, 4.504, 0.913], [-1.519, 1.308, 1.02], [-4.557, 1.308, 1.02], [0.0, 0.099, 1.087], [-3.038, 0.099, 1.087], [-1.519, 2.918, 1.897], [-4.557, 2.918, 1.897], [0.0, 2.961, 2.931], [-3.038, 2.961, 2.931], [0.0, 5.772, 3.02], [-3.038, 5.772, 3.02], [-4.557, 0.006, 4.054], [-1.519, 0.006, 4.054], [0.0, 2.826, 4.864], [-3.038, 2.826, 4.864], [-4.557, 1.616, 4.931], [-1.519, 1.616, 4.931], [-4.553, 4.237, 5.076], [-1.523, 4.237, 5.074], [-0.002, 3.046, 6.898], [-3.035, 3.042, 6.911], [-0.002, 5.649, 7.021], [-3.037, 5.65, 7.051], [-4.558, 4.445, 7.04], [-1.521, 4.442, 7.038], [-0.006, 1.462, 7.846], [-3.03, 1.466, 7.88], [-4.573, 1.505, 8.92], [-1.502, 1.5, 8.944], [-4.564, 4.307, 9.01], [-1.513, 4.31, 9.014], [-0.0, 4.304, 10.017], [-3.038, 4.385, 10.017], [-4.528, 1.411, 10.813], [-3.05, 0.188, 10.886], [-1.552, 1.392, 10.858], [-6.064, 0.106, 11.003], [-3.04, 2.799, 11.028], [-6.071, 2.751, 11.071], [-4.594, 1.501, 12.905], [-1.538, 4.398, 13.077], [-1.47, 1.462, 12.996], [-4.52, 4.367, 13.122], [-2.967, 3.028, 13.187], [-0.028, 5.691, 13.194], [-0.022, 2.996, 13.266], [-1.55, 4.357, 15.129], [-4.493, 1.554, 15.024], [-1.566, 1.489, 15.036], [-4.522, 4.352, 15.145], [-3.054, 5.839, 15.222], [-6.098, 2.899, 15.382], [-4.58, 1.471, 17.147], [-1.537, 4.388, 17.248], [0.01, 0.019, 17.36], [-3.057, 2.919, 17.303], [-3.057, 0.021, 17.37], [-0.013, 2.938, 17.444], [-1.533, 1.477, 19.156], [-4.557, 4.389, 19.146], [-4.571, 1.468, 19.239], [-1.543, 4.396, 19.287], [-3.06, 2.922, 19.418], [-0.012, 0.026, 19.448], [-1.534, 1.483, 21.266], [-4.576, 4.386, 21.252], [-3.047, 0.025, 21.426], [-0.007, 2.931, 21.437], [-0.03, 0.016, 21.544], [-3.062, 2.925, 21.531], [-4.568, 1.487, 23.291], [-1.546, 4.374, 23.261], [-1.57, 1.466, 23.376], [-4.581, 4.37, 23.348], [-0.039, 2.918, 23.52], [-3.084, 0.009, 23.483]]}, "structure_relaxed_in_r2scan": {"lattice_angstrom": [[0.0, 5.808, 0.0], [-6.077, 0.0, 0.0], [0.058, 0.059, 40.637]], "species": ["N", "N", "Mo", "Mo", "Mo", "Mo", "Mo", "Mo", "Mo", "Mo", "N", "N", "N", "O", "O", "O", "O", "Ga", "Ga", "Ga", "Ga", "O", "O", "O", "O", "Ga", "Ga", "Ga", "Ga", "O", "O", "O", "O", "O", "O", "O", "O", "Ga", "Ga", "Ga", "Ga", "O", "O", "O", "O", "Ga", "Ga", "Ga", "Ga", "O", "O", "O", "O", "O", "O", "O", "O", "Ga", "Ga", "Ga", "Ga", "O", "O", "O", "O", "Ga", "Ga", "Ga", "Ga", "O", "O", "O", "O", "O", "O", "O", "O", "Ga", "Ga", "Ga", "Ga", "O", "O", "O", "O", "Ga", "Ga", "Ga", "O", "Ga", "O", "O", "O", "O", "N", "N", "N", "Mo", "Mo", "Mo", "Mo", "Mo", "Mo", "Mo", "N", "N", "N", "N", "Mo", "Mo", "Mo", "Mo", "Mo", "Mo", "Mo", "Mo", "N", "N", "N", "N", "Mo", "Mo", "Mo", "Mo", "Mo", "Mo", "Mo", "Mo", "N", "N"], "cartesian_positions_angstrom": [[-1.441, 4.449, -15.344], [-4.482, 1.545, -15.238], [0.099, 0.121, -15.07], [-6.018, 3.017, -15.007], [-2.97, 2.978, -15.068], [-2.96, -0.022, -14.971], [-1.543, 4.441, -13.203], [-4.602, 4.402, -13.196], [-1.467, 1.562, -13.193], [-4.736, 1.621, -13.096], [-3.098, 0.165, -12.909], [-6.091, 0.027, -12.934], [-3.05, 2.954, -12.851], [-1.522, 4.253, -10.966], [-4.531, 1.605, -10.893], [-1.552, 1.614, -10.938], [-4.555, 4.25, -10.937], [-6.076, 2.905, -10.972], [-3.041, 2.926, -10.781], [-1.519, 0.025, -9.994], [-4.549, 0.012, -9.968], [-0.004, 0.05, -8.958], [-3.026, 0.038, -8.944], [-0.007, 2.914, -8.942], [-3.037, 2.921, -8.871], [-4.584, 2.93, -7.871], [-1.498, 2.932, -7.862], [-0.001, 5.742, -7.025], [-3.036, 5.732, -7.021], [-1.512, 4.529, -6.945], [-4.563, 4.531, -6.96], [-4.564, 1.343, -6.876], [-1.511, 1.342, -6.872], [-3.041, 0.159, -5.036], [0.002, 0.161, -5.03], [-3.038, 2.77, -4.931], [0.0, 2.77, -4.931], [-1.519, 1.561, -4.864], [-4.557, 1.561, -4.864], [-3.038, 4.38, -4.054], [0.0, 4.38, -4.054], [-1.519, 4.423, -3.02], [-4.557, 4.423, -3.02], [-1.519, 1.426, -2.931], [-4.557, 1.426, -2.931], [0.0, 1.469, -1.897], [-3.038, 1.469, -1.897], [-1.519, 4.288, -1.087], [-4.557, 4.288, -1.087], [0.0, 3.079, -1.02], [-3.038, 3.079, -1.02], [0.0, 5.69, -0.913], [-3.038, 5.69, -0.913], [-1.519, 4.504, 0.913], [-4.557, 4.504, 0.913], [-1.519, 1.308, 1.02], [-4.557, 1.308, 1.02], [0.0, 0.099, 1.087], [-3.038, 0.099, 1.087], [-1.519, 2.918, 1.897], [-4.557, 2.918, 1.897], [0.0, 2.961, 2.931], [-3.038, 2.961, 2.931], [0.0, 5.772, 3.02], [-3.038, 5.772, 3.02], [-4.557, 0.006, 4.054], [-1.519, 0.006, 4.054], [0.0, 2.826, 4.864], [-3.038, 2.826, 4.864], [-4.557, 1.616, 4.931], [-1.519, 1.616, 4.931], [-4.55, 4.228, 5.035], [-1.524, 4.228, 5.033], [-0.005, 3.042, 6.86], [-3.034, 3.037, 6.875], [-0.001, 5.656, 6.957], [-3.036, 5.654, 6.983], [-4.557, 4.448, 7.03], [-1.518, 4.445, 7.034], [-0.008, 1.454, 7.844], [-3.03, 1.453, 7.884], [-4.575, 1.503, 8.883], [-1.5, 1.492, 8.912], [-4.563, 4.31, 8.95], [-1.508, 4.319, 8.968], [0.009, 4.305, 9.993], [-3.042, 4.373, 9.989], [-4.527, 1.423, 10.818], [-3.067, 0.194, 10.788], [-1.557, 1.365, 10.874], [-6.04, 0.09, 10.963], [-3.042, 2.803, 10.981], [-6.057, 2.757, 11.017], [-4.595, 1.499, 12.854], [-1.539, 4.458, 13.024], [-1.47, 1.477, 12.873], [-4.514, 4.325, 13.148], [-2.888, 3.077, 13.183], [0.012, 5.698, 13.188], [-0.048, 2.966, 13.239], [-1.531, 4.396, 15.099], [-4.623, 1.448, 14.999], [-1.468, 1.527, 14.989], [-4.444, 4.452, 15.199], [-2.986, 5.907, 15.205], [-6.044, 2.964, 15.379], [-4.434, 1.611, 17.083], [-1.395, 4.5, 17.213], [0.16, 0.139, 17.217], [-2.984, 3.073, 17.277], [-2.887, 0.179, 17.354], [0.192, 3.128, 17.435], [-1.393, 1.613, 19.103], [-4.407, 4.554, 19.13], [-4.399, 1.631, 19.233], [-1.381, 4.55, 19.314], [-2.898, 3.081, 19.428], [0.154, 0.191, 19.396], [-1.367, 1.641, 21.22], [-4.409, 4.549, 21.259], [-2.868, 0.189, 21.366], [0.13, 3.094, 21.373], [0.152, 0.184, 21.531], [-2.863, 3.123, 21.541], [-4.385, 1.667, 23.242], [-1.351, 4.558, 23.202], [-1.372, 1.631, 23.379], [-4.412, 4.556, 23.422], [0.151, 3.08, 23.513], [-2.885, 0.19, 23.503]]}}], "notes_on_the_results": {"notes": ["at electron barriers under 0.31 eV the Fermi level is inside r²SCAN's own conduction band, whose electrons may hold the barrier up", "the search could add or remove atoms at the chemical potentials given, as if from a reservoir, and the interface energy includes what that gained; had the two crystals been their only source, with pure elements left over, the same cells would give 0.96 J/m², or less if those elements reacted in turn", "the learned potential has this contact's own cell up to 4% from r²SCAN's, so its choice of cells, and the strain energy that the interface energy rests on, are less sure", "the valence edge is the highest level on the k-mesh, without spin–orbit coupling, so the gap and the hole barrier may be a little over this method's converged values"]}, "run_times": ["structure search with the learned potential PET-MAD (130 atoms): 581 s on 16 vCPUs (AMD EPYC).", "r²SCAN relaxation (130 atoms): 638 s on 16 vCPUs (Intel Xeon).", "r²SCAN single point (130 atoms): 441 s on 16 vCPUs (Intel Xeon)."]}